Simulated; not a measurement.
{"material": "VIr3", "structure_type": "space group Pm-3m", "space_group": "Pm-3m (221)", "method": "Plane-wave PAW DFT, on a perfect, fully ordered crystal. r²SCAN, PBEsol and RPBE each relaxed it at 0 K within its space group, and searched its primitive cell for a lower electronic or magnetic state. Each keeps its own lattice. The main method is r²SCAN, whose lattice and moments any further method takes, with no such search. Spin–orbit coupling is left out unless it's named. The linearised Boltzmann equation was solved with harmonic phonons and their couplings from density-functional perturbation theory. It leaves out thermal expansion, anharmonicity, defects, and scattering by other electrons or by spins. A mean resistivity is that of the mean conductivity. A mean free path is the Fermi surface's ρλ over the resistivity, unless it's weighted by the current.", "lab_check": "This method missed its lab check. At room temperature the main method differed from the measured phonon-limited resistivities of 10 compounds by a factor of 1.6 on average (7 too low). Studies of one compound can differ by 70%. It differed from 16 less certain values, most of which include defects' resistance, by a factor of 1.9 on average (15 too low).", "conventional_cell_by_method": {"r²SCAN": {"a_A": 3.81}, "PBEsol": {"a_A": 3.7941}, "RPBE": {"a_A": 3.8513}}, "primitive_cell_in_r²SCAN": {"vectors_A": [[3.81, 0.0, 0.0], [0.0, 3.81, 0.0], [0.0, 0.0, 3.81]], "fractional_sites": [["V", 0.0, 0.0, 0.0], ["Ir", 0.0, 0.5, 0.5], ["Ir", 0.5, 0.0, 0.5], ["Ir", 0.5, 0.5, 0.0]]}, "by_method": {"r²SCAN": {"resistivity_uohm_cm": {"295 K": 10.7, "373 K": 13.9, "673 K": 26.4}, "at_295_K": {"mean_free_path_nm": 9.99, "current_weighted_mean_free_path_nm": 11.8}, "on_the_0_K_Fermi_surface": {"electron_phonon_coupling": 0.289, "transport_coupling": 0.308, "log_mean_phonon_meV": 18.8, "squared_plasma_energy_eV2": 31.3}}, "PBEsol": {"resistivity_uohm_cm": {"295 K": 11.1, "373 K": 14.4, "673 K": 27.4}, "at_295_K": {"mean_free_path_nm": 9.24, "current_weighted_mean_free_path_nm": 10.9}, "on_the_0_K_Fermi_surface": {"electron_phonon_coupling": 0.276, "transport_coupling": 0.296, "log_mean_phonon_meV": 19.3, "squared_plasma_energy_eV2": 31.0}}, "RPBE": {"resistivity_uohm_cm": {"295 K": 12.6, "373 K": 16.3, "673 K": 30.8}, "at_295_K": {"mean_free_path_nm": 8.54, "current_weighted_mean_free_path_nm": 10.1}, "on_the_0_K_Fermi_surface": {"electron_phonon_coupling": 0.293, "transport_coupling": 0.315, "log_mean_phonon_meV": 17.8, "squared_plasma_energy_eV2": 28.5}}, "r²SCAN with spin–orbit coupling": {"resistivity_uohm_cm": {"295 K": 12.5, "373 K": 16.2, "673 K": 30.6}, "at_295_K": {"mean_free_path_nm": 8.9, "current_weighted_mean_free_path_nm": 10.2}, "on_the_0_K_Fermi_surface": {"electron_phonon_coupling": 0.295, "transport_coupling": 0.32, "log_mean_phonon_meV": 18.8, "squared_plasma_energy_eV2": 28.0}}}, "mean_resistivity_at_295_K": {"range_across_methods_as_percent_of_their_mean": 15.0, "over_copper's_in_the_same_functional": {"r²SCAN": 6.48, "PBEsol": 6.82, "RPBE": 6.73, "r²SCAN with spin–orbit coupling": 7.53}}, "convergence_in_r²SCAN_at_295_K": {"meshes": {"electrons": [16, 16, 16], "phonons": [4, 4, 4], "scattering": [16, 16, 16]}, "compared_with": {"electrons": [24, 24, 24], "phonons": [6, 6, 6], "scattering": [24, 24, 24]}, "largest_change_of_the_resistivity_along_an_axis_percent": 0.2}, "run_times": ["r²SCAN relaxation of the crystal, with a search for lower electronic states, in the DFT code (4 atoms): 51 s on 32 vCPUs (Intel Xeon).", "PBEsol relaxation of the crystal, with a search for lower electronic states, in the DFT code (4 atoms): 20 s on 32 vCPUs (Intel Xeon).", "RPBE relaxation of the crystal, with a search for lower electronic states, in the DFT code (4 atoms): 32 s on 32 vCPUs (Intel Xeon).", "r²SCAN phonons and phonon-limited resistivity, in the DFT code, 2 runs (4 atoms): 661 to 1,548 s each on 32 vCPUs (AMD EPYC 9755, Intel Xeon).", "PBEsol phonons and phonon-limited resistivity, in the DFT code, 2 runs (4 atoms): 306 to 359 s each on 32 vCPUs (AMD EPYC, AMD EPYC 9755).", "RPBE phonons and phonon-limited resistivity, in the DFT code, 2 runs (4 atoms): 379 to 486 s each on 32 vCPUs (AMD EPYC, Intel Xeon).", "r²SCAN with spin–orbit coupling phonons and phonon-limited resistivity, in the DFT code, 2 runs (4 atoms): 1,639 to 4,769 s each on 32 vCPUs (AMD EPYC, Intel Xeon).", "r²SCAN phonons and phonon-limited resistivity, in the DFT code (4 atoms): 153 s on one H100."]}